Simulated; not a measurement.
{"fragment": "Al(acac)Cl2", "formula": "AlC5H7O2Cl2", "abbreviations": {"acac": "acetylacetonate, C5H7O2"}, "face": "θ-CuAl₂(101)", "about": "Part of a network of reactions for the thermal atomic layer deposition of CuAl2 on itself. The slab was cut from the crystal at rev-vdW-DF2's lattice (a = 6.044, c = 4.870 Å), and is 6.3 Å thick, with its lowest 42% of atoms held and Al and Cu outermost. In rev-vdW-DF2 its surface energy is 20% above that of the lowest face that was tried, (001), at chemical potentials midway between those of the film's equilibria with its two neighbouring solids. In rev-vdW-DF2's tests of this slab with Cl, CO and an adatom, a finer k-mesh than the energies' moved an energy of adsorption by up to 0.03 eV (2.5%), a wider cell (where the site was the same) by 0.01 eV (1.1%), and more held layers by 0.11 eV (10.4%), where the percentages are of those energies' mean size. By rev-vdW-DF2's static energies this ending would take up more Al even at the film's Al-poor limit, so a lone fragment here binds to a face that would probably be partly covered. The film is taken to be this form of the crystal, though it may grow in another, or be amorphous.", "method": "Plane-wave PAW DFT. rev-vdW-DF2 made the structures and vibrations, from starts that learned potentials proposed, and r²SCAN+rVV10, optB88-vdW and RPBE are single points on those structures. optB88-vdW is close kin to rev-vdW-DF2, so their agreement shows little, and RPBE has no dispersion, so it binds large fragments too weakly. A star marks what is adsorbed. Each fragment is alone in its cell on a clean face, where a film that grows is crowded and rough. Energies are electronic, with no zero-point energy unless they say so. The slab is Al64Cu32, with its lowest 40 atoms held, in a cell of 1.88 nm² by 25 Å, with a dipole correction. Its k-mesh is 2×2 shifted for structures and 2×2 shifted for energies, which are extrapolated from a Gaussian smearing of 0.2 eV. Each energy had a search for lower electronic states. rev-vdW-DF2's also tested for a magnet, and the other methods have spin only where it found one. Free molecules and solids were relaxed in rev-vdW-DF2 too, in cells and meshes of their own, and each method has one cutoff for them and the slab. Atoms count as bonded within 1.22 times the sum of their covalent radii plus 0.1 Å, and hollows of different stacking aren't told apart. Wavenumbers are with the slab held still, so by the reduced mass the stretch of a bond to one of its atoms is too low, by up to about half where that atom is much the lighter.", "search": "The learned potential PET-MAD relaxed 112 starts, which were made by docking it at random sites. It then tried 96 changes to the lowest. Another learned potential relaxed 144 more starts. DFT relaxed 4 of the proposed structures.", "known_errors": ["Against 9 binding energies of H, O and small molecules on Ru, Rh and Ir, derived from measurements, the mean absolute error was 0.33 eV (29% of the mean size) in rev-vdW-DF2, 0.49 (43%) in r²SCAN+rVV10, 0.33 (29%) in optB88-vdW and 0.29 (25%) in RPBE. In rev-vdW-DF2, all of them were too strong. RPBE's error is mostly that of NH₃ and two alkanes, which it binds too weakly or not at all. In rev-vdW-DF2, 7 differences between them of over 0.2 eV (0.61 on average) were 25% off, and 100% had the right sign. So rev-vdW-DF2 missed our pass mark (0.2 eV and 25%, with differences under 50% off and 85% right in sign). Trends between faces are barely tested. No measured case had a halogen, a precursor or a large ligand, or was on Mo or a compound.", "In all 26 whole reactions that were checked against tabulated enthalpies (of metal halides, carbonyls and RuO₄), all four methods put the way from the gaseous precursor to the film too far uphill, by a mean 1.6 to 1.9 eV a molecule (47% to 57% of the mean size). Their spread doesn't show this error, and how it's shared among the steps is unknown.", "A random 75 early fragments were searched again, about three times as hard and from another seed. In rev-vdW-DF2 that found a state over 0.1 eV lower (3% of a mean formation energy) in 6 of them, by at most 0.8 eV. The larger ones among them had had about 50 to 65 starts on PET-MAD, where later ones have 112."], "first_starts_that_became_something_else_on_PET-MAD": {"Al(acac)Cl* + Cl*": 39, "AlO(CH3CCHC(CH3)O)Cl2*": 1}, "adsorption_energy_eV": {"reaction": "Al(acac)Cl2(g) → Al(acac)Cl2*", "rev-vdW-DF2": -1.1, "r²SCAN+rVV10": -1.22, "optB88-vdW": -1.25, "RPBE": 0.69, "range": "1.94 eV, 182% of their mean size (0.15 eV without RPBE)", "signs": "differ, but only by RPBE's"}, "formation_energy_eV": {"reaction": "Al(solid) + 5 CH4(g) + 2 H2O(g) + 2 HCl(g) → Al(acac)Cl2* + 9.5 H2(g)", "rev-vdW-DF2": 0.0, "r²SCAN+rVV10": 0.34, "optB88-vdW": -0.58, "RPBE": 2.93, "range": "3.51 eV, 365% of their mean size (0.92 eV without RPBE)", "signs": "differ"}, "desorption": {"about": "Whole, by detailed balance with an ideal gas, assuming that every collision sticks with no barrier, on 15 sites a nm². It may react sooner. The adsorbate's atoms vibrate harmonically on a rigid slab, with imaginary modes and those under 50 cm⁻¹ raised to that, which understates the entropy of what is loosely bound.", "°C": [200, 300, 400], "rev-vdW-DF2_zero_point_change_on_adsorbing_eV": -0.02, "free_energy_of_adsorption_at_10_Pa_eV": {"rev-vdW-DF2": [0.4, 0.71, 1.02], "r²SCAN+rVV10": [0.28, 0.6, 0.91], "optB88-vdW": [0.25, 0.56, 0.87]}, "log10_rate_constant_per_s": {"rev-vdW-DF2": [8.0, 10.0, 11.4], "r²SCAN+rVV10": [6.8, 9.0, 10.5], "optB88-vdW": [6.4, 8.7, 10.2], "range": [1.6, 1.3, 1.2]}, "unbound_at_this_structure_or_too_weakly_bound_for_a_rate_in": ["RPBE"]}, "in_rev-vdW-DF2": {"bonded": "C to 1 Cu; O to 1 Al (×2)", "bonds_to_the_slab_Å": {"C6–Cu(s)": [2.07], "O7–Al(s)": [1.86], "O15–Al(s)": [1.93]}, "own_bonds_Å": {"C2–C6": 1.52, "Al1–O7": 1.81, "C6–O7": 1.51, "C6–C8": 1.47, "C8–C10": 1.35, "C10–C11": 1.49, "Al1–O15": 1.85, "C10–O15": 1.43, "Al1–Cl16": 2.13, "Al1–Cl17": 2.11}, "bader_charge_e": -1.41, "bader_charges_e": {"Al1": 2.46, "C2": 0.04, "C6": 0.15, "O7": -1.42, "C8": -0.05, "C10": 0.32, "C11": 0.04, "O15": -1.44, "Cl16": -0.83, "Cl17": -0.81}, "work_function_eV": {"clean": 4.58, "with_it": 4.67}, "d_band_centre_of_the_bonded_atoms_when_clean_eV": -3.3, "largest_move_of_a_slab_atom_Å": 0.56, "wavenumbers_cm-1": "47 60 63 80 87 120 129 139 159 193 200 219 241 270 280 297 359 378 395 446 481 531 555 590 611 699 733 817 841 922 993 1008 1014 1044 1132 1169 1273 1354 1362 1404 1418 1421 1436 1608 2900 2911 2956 2980 3005 3027 3055", "poses_and_their_eV_above_it_on_the_structures_mesh": [["C to 1 Cu; O to 1 Al (×2)", 0.0], ["C to 1 Al; O to 1 Al (×2); C to 1 Cu", 0.04], ["Al to 1 Al and 1 Cu; O to 1 Al; Cl to 1 Al", 0.11]], "structure_Å": "Al1 0.00 0.00 2.71; C2 3.22 -1.86 2.62; H3 3.00 -1.56 3.66; H4 4.02 -1.21 2.24; H5 3.60 -2.89 2.63; C6 1.97 -1.76 1.76; O7 1.53 -0.32 1.80; C8 0.90 -2.67 2.22; H9 1.27 -3.62 2.62; C10 -0.44 -2.51 2.26; C11 -1.42 -3.41 2.94; H12 -2.31 -3.58 2.31; H13 -1.76 -2.94 3.87; H14 -0.96 -4.38 3.17; O15 -1.01 -1.27 1.82; Cl16 -0.66 1.99 2.36; Cl17 0.11 -0.44 4.78; Cu(s) 2.30 -2.31 -0.20; Al(s) 2.04 0.24 0.10; Al(s) -1.93 -1.24 0.13"}, "doubts": ["Some of these results are doubtful; see the notes after them."], "notes_on_the_results": {"doubts": ["In DFT 1 of its 4 starts didn't stay whole, and the lowest of those became Al(acac)Cl* + Cl*, so this minimum may be a high and short-lived one, whose energy is no guide to how strongly the face binds it."]}, "run_times": ["a search for a fragment's poses with the learned potential PET-MAD (113 atoms): 967 s on 16 vCPUs (AMD EPYC).", "relaxations with a learned potential, and not DFT (113 atoms): 32 s on one shared H100.", "rev-vdW-DF2 relaxation of a slab, 5 runs (96 to 113 atoms): 142 to 831 s each on 16 vCPUs (AMD EPYC, Intel Xeon).", "rev-vdW-DF2 single point on a slab, with a search for lower electronic states, 4 runs (96 to 113 atoms): 40 to 471 s each on 16 vCPUs (Intel Xeon).", "r²SCAN+rVV10 single point on a slab, with a search for lower electronic states, 2 runs (96 to 113 atoms): 114 to 136 s each on 16 vCPUs (AMD EPYC, Intel Xeon).", "optB88-vdW single point on a slab, with a search for lower electronic states, 2 runs (96 to 113 atoms): 31 to 75 s each on 16 vCPUs (AMD EPYC).", "RPBE single point on a slab, with a search for lower electronic states, 2 runs (96 to 113 atoms): 27 to 38 s each on 16 vCPUs (AMD EPYC).", "rev-vdW-DF2 force constants of an adsorbate by finite differences in the DFT code, 3 runs (113 atoms): 841 to 1,828 s each on 16 vCPUs (AMD EPYC, Intel Xeon)."]}